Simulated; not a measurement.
{"material": "amorphous Si₇₃Mg₂₇ oxynitride with 69% N", "family": "silicate glasses and oxynitrides", "design": {"base": "Si", "second": "Mg", "second_percent": 27, "third": null, "third_percent": 0, "fourth": null, "fourth_percent": 0, "nitrogen": 69}, "nominal_atomic_percent": {"Mg": 11.81, "N": 38.82, "O": 17.44, "Si": 31.93}, "method": "One cell of this glass, which learned potentials quenched from the melt and DFT then relaxed. One cell's values scatter about the glass's. Springs kept the hot anions from pairing. So fast a quench leaves more disorder than a real glass has, and the composition may really crystallise or unmix. VASP then calculated the cells in r²SCAN+rVV10 at one k-point, without spin. A cell counts as relaxed if no force is over 0.15 eV/Å. A learned potential proposes how the ions follow a strain or a field, and directions in which it slides are pinned. That can leave one cell's modulus a fifth too high. The moduli are Voigt's averages, an upper bound. Neighbours are counted within 1.32 times the cation's usual distance to its three nearest anions, and their means are over the cations. The mean bond length averages each kind of bond's median. The formation energy is from the elements' crystals and molecules, whose runs had their own cutoff and k-meshes, with no correction. The electrons' responses are plain r²SCAN's. The spectrum is of independent electrons on a finer mesh, with the empty bands raised by HSE06's shift. Tauc's line is fitted where α is 30,000 to 200,000 per cm, and no gap is given where it ends well below the cells' lowest transitions. The index is at 633 nm, from ε∞ in a finite field, with that spectrum's dispersion.", "check_against_measurements": {"summary": "Against measurements on dense films and bulk glasses of oxides and oxynitrides, this method's mean error, and its root-mean-square error in a change, were: density 1% low and 5% (45 cases); Young's modulus 18% low and 21% (29 cases); index 1% high and 3% (34 cases); dielectric constant κ 3% low and 37% (76 cases); Tauc gap 13% low and 23% (31 cases, and 1 with no value). Over amorphous materials of all sorts, they were 1% high and 2% for 50 bond lengths, and 1% high and 13% for 53 coordination numbers. No formation energy or thermal conductivity was compared.", "properties": {"density": {"bar": "met", "least_change_taken_as_resolved": "12%"}, "Young's modulus": {"bar": "missed, with an error in a change of 21% (23% among films), against a bar of 11% and 64% for predicting no change", "least_change_taken_as_resolved": "26%"}, "refractive index": {"bar": "missed, with an error in a change of 4.1% among films, against a bar of 3.5% and 19% for predicting no change", "least_change_taken_as_resolved": "7%"}, "dielectric constant κ": {"bar": "missed, with an error in a change of 37% (45% among films), against a bar of 15% and 90% for predicting no change", "least_change_taken_as_resolved": "57%"}, "Tauc gap": {"bar": "missed, with an error in a change of 23%, against a bar of 9% and 39% for predicting no change", "least_change_taken_as_resolved": "26%"}, "mean bond length": {"bar": "missed, with an error in a change of 2.7% among films, against a bar of 2% and 22% for predicting no change", "least_change_taken_as_resolved": "4%"}, "mean coordination number": {"bar": "missed, with an error in a change of 13% (15% among films), against a bar of 10% and 69% for predicting no change", "least_change_taken_as_resolved": "17%"}}}, "atoms_in_the_cell": {"Mg": 12, "N": 40, "O": 18, "Si": 33}, "density_g_per_cm3": 2.859, "youngs_modulus_gpa": 160.22, "mean_coordination": 4.156, "mean_bond_length_angstrom": 1.826, "formation_energy_ev_per_atom": -1.626, "static_dielectric_constant": 9.034, "refractive_index": 1.878, "tauc_gap_ev": 4.568, "bulk_modulus_gpa": 90.946, "shear_modulus_gpa": 66.405, "electronic_dielectric_constant": 3.438, "hse06_gap_between_levels_at_gamma_ev": 4.286, "failures": [], "structure_from_the_learned_potential": {"cubic_cell_side_angstrom": 10.643, "positions_angstrom": {"Mg": [[2.947, 9.198, 8.794], [4.925, 3.571, 3.571], [5.356, 5.977, 7.573], [7.027, 8.346, 5.436], [10.31, 3.206, 6.426], [6.448, 7.028, 1.624], [8.496, 0.652, 1.424], [2.482, 4.306, 6.063], [8.02, 4.446, 0.767], [9.197, 0.512, 8.532], [2.112, 0.964, 10.275], [5.114, 1.042, 2.268]], "N": [[3.963, 8.707, 4.572], [3.61, 4.417, 10.641], [1.848, 6.063, 1.332], [5.388, 0.189, 4.108], [9.186, 3.904, 2.471], [10.486, 6.088, 3.717], [4.98, 1.772, 7.45], [5.582, 2.638, 9.882], [4.15, 0.135, 9.759], [0.18, 0.004, 4.535], [3.887, 2.984, 5.24], [1.714, 5.719, 9.219], [5.125, 5.51, 4.542], [4.303, 9.796, 1.753], [8.18, 0.319, 3.546], [6.959, 6.459, 9.012], [6.727, 2.599, 3.68], [8.998, 4.574, 9.56], [9.068, 9.259, 1.721], [6.663, 8.502, 3.247], [6.478, 0.523, 0.766], [10.402, 2.325, 8.354], [1.538, 2.352, 6.344], [8.896, 8.558, 4.683], [2.661, 2.544, 9.031], [9.312, 2.532, 4.879], [9.755, 9.458, 9.577], [10.521, 1.439, 2.52], [2.328, 6.464, 4.043], [7.167, 0.545, 8.627], [9.728, 6.895, 8.144], [8.475, 2.088, 10.507], [1.003, 8.191, 5.352], [3.869, 4.516, 7.636], [7.972, 5.02, 4.434], [0.836, 5.502, 6.444], [1.424, 3.956, 2.517], [6.011, 8.492, 0.091], [2.364, 8.452, 0.012], [1.783, 9.18, 2.882]], "O": [[5.599, 9.83, 6.596], [4.491, 2.725, 1.759], [3.212, 0.265, 5.958], [7.197, 1.051, 5.973], [6.146, 4.748, 1.006], [10.551, 7.278, 0.218], [1.584, 0.257, 8.475], [1.194, 8.011, 8.08], [9.909, 9.572, 6.973], [3.796, 4.89, 2.561], [1.862, 0.266, 1.341], [8.258, 6.288, 1.89], [0.236, 3.079, 0.329], [4.521, 7.332, 2.501], [6.724, 6.672, 6.278], [2.38, 1.269, 3.731], [4.637, 7.697, 8.39], [6.219, 4.146, 6.453]], "Si": [[2.306, 8.33, 4.23], [4.79, 3.299, 6.684], [8.244, 9.199, 3.234], [5.081, 3.634, 0.529], [10.271, 9.261, 5.33], [6.274, 0.651, 7.247], [6.935, 1.486, 10.051], [5.025, 8.91, 3.11], [5.298, 10.033, 0.285], [10.25, 8.574, 8.24], [2.923, 4.348, 9.076], [2.693, 4.571, 1.402], [2.72, 1.705, 5.284], [9.671, 1.133, 4.024], [8.954, 5.562, 3.133], [6.565, 5.379, 5.326], [8.209, 3.373, 3.922], [1.544, 6.968, 10.61], [1.393, 1.798, 7.954], [5.924, 7.704, 9.342], [4.496, 10.131, 5.366], [9.7, 3.032, 9.764], [4.347, 1.716, 9.056], [2.637, 9.392, 1.393], [0.763, 6.353, 7.943], [6.846, 1.057, 4.366], [9.75, 8.673, 0.389], [1.203, 5.673, 2.815], [8.523, 5.971, 8.881], [1.22, 0.291, 3.031], [0.771, 6.528, 5.106], [0.024, 3.067, 1.984], [4.048, 6.163, 3.535]]}}, "structure_relaxed_by_dft": {"cubic_cell_side_angstrom": 10.628, "positions_angstrom": {"Mg": [[2.925, 9.188, 8.782], [4.92, 3.582, 3.562], [5.333, 5.971, 7.55], [7.026, 8.33, 5.434], [10.29, 3.19, 6.414], [6.429, 7.021, 1.631], [8.485, 0.637, 1.427], [2.471, 4.283, 6.055], [8.013, 4.441, 0.757], [9.204, 0.502, 8.503], [2.091, 0.961, 10.257], [5.091, 1.048, 2.273]], "N": [[3.958, 8.691, 4.58], [3.609, 4.414, 10.616], [1.858, 6.052, 1.325], [5.39, 0.153, 4.1], [9.181, 3.909, 2.465], [10.47, 6.096, 3.693], [4.98, 1.77, 7.437], [5.573, 2.628, 9.862], [4.13, 0.133, 9.746], [0.186, 0.008, 4.531], [3.886, 2.97, 5.232], [1.706, 5.701, 9.2], [5.113, 5.507, 4.556], [4.29, 9.793, 1.757], [8.174, 0.306, 3.541], [6.946, 6.462, 9.008], [6.708, 2.586, 3.653], [9.007, 4.578, 9.536], [9.066, 9.241, 1.726], [6.667, 8.48, 3.243], [6.462, 0.529, 0.772], [10.387, 2.314, 8.341], [1.534, 2.344, 6.324], [8.9, 8.531, 4.686], [2.661, 2.533, 9.003], [9.284, 2.527, 4.863], [9.75, 9.449, 9.572], [10.503, 1.437, 2.511], [2.325, 6.464, 4.036], [7.178, 0.556, 8.618], [9.71, 6.899, 8.112], [8.462, 2.105, 10.52], [1.006, 8.184, 5.362], [3.863, 4.506, 7.617], [7.951, 5.019, 4.415], [0.823, 5.485, 6.43], [1.427, 3.948, 2.511], [5.985, 8.486, 0.098], [2.345, 8.448, 0.009], [1.78, 9.167, 2.886]], "O": [[5.606, 9.813, 6.601], [4.448, 2.724, 1.751], [3.21, 0.262, 5.954], [7.18, 1.055, 5.957], [6.14, 4.728, 1.02], [10.532, 7.249, 0.211], [1.569, 0.245, 8.452], [1.207, 8.002, 8.071], [9.895, 9.576, 6.972], [3.802, 4.894, 2.562], [1.849, 0.264, 1.333], [8.24, 6.284, 1.864], [0.244, 3.065, 0.325], [4.518, 7.337, 2.505], [6.729, 6.669, 6.286], [2.388, 1.264, 3.717], [4.602, 7.677, 8.384], [6.219, 4.142, 6.448]], "Si": [[2.301, 8.32, 4.234], [4.788, 3.294, 6.671], [8.247, 9.173, 3.237], [5.069, 3.623, 0.519], [10.265, 9.254, 5.335], [6.278, 0.656, 7.244], [6.933, 1.49, 10.045], [5.033, 8.926, 3.12], [5.278, 10.028, 0.288], [10.248, 8.572, 8.233], [2.918, 4.34, 9.056], [2.704, 4.556, 1.401], [2.719, 1.698, 5.269], [9.658, 1.129, 4.018], [8.936, 5.567, 3.117], [6.561, 5.38, 5.326], [8.184, 3.372, 3.906], [1.547, 6.952, 10.593], [1.389, 1.79, 7.934], [5.888, 7.684, 9.343], [4.496, 10.108, 5.377], [9.689, 3.029, 9.75], [4.335, 1.708, 9.037], [2.629, 9.376, 1.396], [0.759, 6.341, 7.926], [6.842, 1.048, 4.351], [9.746, 8.653, 0.393], [1.206, 5.667, 2.805], [8.51, 5.97, 8.865], [1.217, 0.289, 3.022], [0.757, 6.525, 5.098], [0.029, 3.065, 1.981], [4.046, 6.167, 3.54]]}}, "run_times": ["melt and quench on the learned potential PET-MAD-S 1.6 (with VASP's single points, to correct its pressure), 6 runs (98 to 103 atoms): 4,610 to 7,007 s each on 4 vCPUs (AMD EPYC).", "r²SCAN+rVV10 relaxation in VASP, 6 runs (98 to 103 atoms): 186 to 627 s each on 16 vCPUs (AMD EPYC, Intel Xeon).", "r²SCAN response to a field in VASP, 4 runs (98 to 103 atoms): 522 to 1,266 s each on 16 vCPUs (AMD EPYC, Intel Xeon).", "r²SCAN+rVV10 force constants in VASP, 4 runs (98 to 103 atoms): 473 to 819 s each on 16 vCPUs (AMD EPYC).", "r²SCAN+rVV10 elastic constants in VASP, 6 runs (98 to 103 atoms): 565 to 1,083 s each on 16 vCPUs (AMD EPYC, Intel Xeon).", "HSE06 levels in VASP, 4 runs (98 to 103 atoms): 98 to 141 s each on 16 vCPUs (AMD EPYC, Intel Xeon).", "r²SCAN optical spectrum in VASP, 4 runs (98 to 103 atoms): 323 to 524 s each on 16 vCPUs (AMD EPYC, Intel Xeon)."]}